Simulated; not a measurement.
{"formula": "Cs3Pb2Br9", "space_group": "P-3m1", "property": "optical response and colour of a metal", "method": {"name": "r²SCAN+rVV10", "program": "dft", "known_error": "In our tests on 21 metals, its reflectance near 633 nm missed the measured one by 4 percentage points in the median, but by 19 to 28 in copper, TiN and AuAl₂, and in an earlier test by 38 in VN."}, "notes": ["The spectrum is that of independent particles, without local fields or spin–orbit coupling. The free electrons' damping isn't calculated, but taken as 0.1 eV. The transitions between bands are smeared by 0.1 eV, and their lifetimes, which would smooth peaks and dips, are left out.", "A reflectance is a flat surface's at normal incidence, and the colour is that of its mirror reflection in daylight. They and ε are means over polarisations. The film is free-standing and has that mean ε, and the sunlight is AM1.5G. The sphere is far smaller than the wavelength, and a value for a range is a mean over photon energy. The dip is the lowest clear local minimum from 390 to 750 nm, and its place is only rough."], "caution": "Some of these results are doubtful; see the notes after them.", "values": {"unscreened_plasma_energy_of_free_electrons_eV": null, "polarisation_of_plasmon_and_onset": "none, as they are those of the mean ε", "lowest_plasmon_eV": null, "interband_onset_eV": null, "reflectance_percent": {"450 nm": 16, "550 nm": 8, "633 nm": 8, "650 nm": 8}, "permittivity_at_633_nm": {"ε1": 2.8, "ε2": 1.1}, "dip_in_reflectance": {"wavelength_nm": 660, "reflectance_percent": 8}, "interband_ε2": {"0.5 eV": 14, "0.75 eV": 4.9, "1 eV": 2.1, "1.25 eV": 1.1, "1.5 eV": 3.0, "2 eV": 1.2, "3 eV": 3.7, "5 eV": 3.2}, "colour_CIELAB": {"L*": 36, "a*": 9, "b*": -17, "C*": 19}, "sunlight_absorbed_by_an_opaque_piece_percent": 83, "daylight_through_a_10_nm_film_percent": 89, "width_of_hyperbolic_range_eV": 0.0, "absorption_of_a_small_sphere_in_water_um2_per_um3": {"400 to 700 nm": 7.1, "700 to 1350 nm": 7.3}, "mean_interband_ε2_from_800_to_2500_nm": 3.8}, "structure": {"cell": {"a": 7.831, "c": 9.661}, "sites": [["Cs", "1a", 0, 0, 0], ["Cs", "2d", "1/3", "2/3", 0.3413], ["Pb", "2d", "1/3", "2/3", 0.8112], ["Br", "3e", 0.5, 0, 0], ["Br", "6i", 0.1627, 0.8373, 0.6612]], "relaxed_in": "r²SCAN+rVV10", "starting_structure": "a calculated one from the Alexandria database"}, "ground_state": {"method": "r²SCAN+rVV10", "program": "dft", "energy_above_hull_meV_per_atom": 25, "magnetic_order": "none"}, "notes_on_the_results": {"notes": ["In this method it is a semimetal, whose few free carriers depend on how the Fermi level is smeared. Their plasma energy comes out about 0.4 eV (0.5 across c and 0.3 along c), which is too rough to count as a value, and the plasmon gets none either.", "Up to 8 eV, the mean ε₂ of the transitions between bands has local peaks of 3.2 at 1.6 eV, 3.9 at 3.0 eV and 3.9 at 6.0 eV. It is already over 1 at 0.3 eV, the lowest energy that is looked at, so no onset is given. But it falls under 1 higher up. Counting only energies below 5 eV, it stays there longest from 3.50 eV, and that stretch ends at 4.71 eV.", "At 633 nm, depending on the polarisation, it reflects 10% across c and 6% along c, a contrast of 4 points.", "Between 0.5 and 5 eV, a small sphere of it in water absorbs with its most prominent peak at 0.75 eV, where its cross-section for each volume is 31 μm² per μm³ and ε is −3.1 + 1.7i for the polarisation that absorbs most. The sphere's plasmon needs ε₁ near −3.5 and a small ε₂.", "From 0.37 eV to 0.87 eV, ε₁ is negative for one polarisation and positive for another, and that is the widest of several such stretches. But to count as hyperbolic it has to be larger in size than ε₂ in both, and no such range is 0.05 eV wide. Within that stretch it comes nearest at 0.60 eV, where ε is −8.6 + 7.4i across c and 6.9 + 9.6i along c.", "The remaining notes are on the crystal's structure and ground state.", "The ground state's bands, in r²SCAN+rVV10, touch or overlap only slightly, and that functional can close a real gap."]}, "run_times": {"this_property": ["r²SCAN+rVV10 single point with independent-particle optics (14 atoms, 144 k-points, 195 bands, k·p interpolation between the k-points): 87 s on 16 vCPUs (Intel Xeon)."]}}